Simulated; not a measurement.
{"formula": "Sm2SiAt2", "space_group": "R-3m", "property": "relaxed structure and formation energy", "method": {"name": "r²SCAN+rVV10", "program": "our DFT code", "known_error": "On layered crystals in our tests, it missed measured formation enthalpies by 0.08 eV per atom and volumes by 1.9% on average."}, "notes": ["DFT took every step of the relaxation. No distortion of lower symmetry was looked for, except any that an order of spins or orbitals brings, so the crystal may be unstable against one.", "The values with spin–orbit coupling rest on a further run, with no atom moved. All the others leave it out. In our tests on six compounds, our DFT code and VASP differed by 0.01 eV per atom on average in the coupling's effect on the formation energy.", "The hull is built from a list of measured and predicted phases of these elements, in the same method. Most of those were relaxed by a learned potential and then loosely by DFT, which in a few left the potential's cell as it was.", "Our list of phases has no other structure of this formula, so none was compared.", "Nearly all the compounds of At from which the hull is built are copies of like elements' compounds, so a missing competing phase is likelier than usual.", "Sm is calculated as trivalent, with its 4f electrons held in the core, so their moment and levels are left out. Its PAW file is pslibrary's, regenerated with an added f projector that was set by agreement with VASP.", "Astatine has no stable isotope, so this crystal is radioactive.", "Its values with spin–orbit coupling are our DFT code's without it, plus the changes that VASP finds in r²SCAN, since our DFT code can't add it with our PAW files that hold 4f electrons in the core."], "caution": "Some of these results are doubtful; see the notes after them.", "values": {"formation_energy_eV_per_atom": -1.196, "energy_above_hull_meV_per_atom": 0, "band_gap_eV": 0.14, "gap_is_direct": false, "least_direct_gap_eV": 0.43, "density_g_per_cm3": 7.08, "volume_Å3_per_atom": 35.12, "magnetic_order_without_4f_moments": "none", "formation_energy_with_spin_orbit_eV_per_atom": -1.119, "dimensions_of_bonding": 2, "is_polar": false, "nearest_neighbours_Å": {"Sm–Si": 2.95, "Sm–At": 3.28}, "neighbours": {"Sm": "3 Si at 2.95 Å and 3 At at 3.28 Å", "Si": "6 Sm at 2.95 Å [octahedron, angles 86 to 94°]", "At": "3 Sm at 3.28 Å"}, "lowest_mixture_of_other_formulas": [{"formula": "Sm3SiAt3", "space_group": "I4_132", "share_of_atoms": 0.7, "formation_energy_eV_per_atom": -1.198, "structure_is_by_analogy": true}, {"formula": "SmSiAt", "space_group": "P-3m1", "share_of_atoms": 0.3, "formation_energy_eV_per_atom": -1.085, "structure_is_by_analogy": true}], "energy_above_that_mixture_meV_per_atom": -32}, "structure": {"cell": {"a": 4.31, "c": 32.753}, "sites": [["Sm", "6c", 0, 0, 0.3819], ["Si", "3a", 0, 0, 0], ["At", "6c", 0, 0, 0.2194]], "relaxed_in": "r²SCAN+rVV10", "before_relaxation": {"source": "a guess, made by putting other elements into another crystal's structure, with its cell estimated from like compounds, by learned potentials and a fit to DFT's volumes", "space_group": "R-3m", "cell": {"a": 4.267, "c": 34.729}, "sites": [["Sm", "6c", 0, 0, 0.38], ["Si", "3a", 0, 0, 0], ["At", "6c", 0, 0, 0.2276]]}}, "notes_on_the_results": {"notes": ["With a gap as narrow as this crystal's, r²SCAN+rVV10 can put the wrong valley lowest, as it does in Ge.", "The strongest bonds, judged by their lengths, form layers, and the shortest contact between those is At–At at 4.26 Å.", "The formation energy is relative to rhombohedral Sm, diamond Si and solid At₂ (a calculated form, as the solid has never been made).", "Holding 4f in the core leaves false steps in formation energy from one lanthanide to the next. The energy above the hull mostly cancels these steps. A frozen 4f shell overstates the lanthanides' contraction. In our r²SCAN tests against measured cells, insulators' volumes were typically 2% too large with Pr or Nd and 1 to 2% too small with Dy to Tm, against 0.5% too large with Y, La or Lu. Sm's empty 4f level may really lie below the conduction band, and narrow the gap. Spin–orbit coupling, left out unless a result names it, is strong in At. In our r²SCAN tests it raised four astatides' formation energies by 0.2 eV per At atom, lowered KAtF₄'s by as much, and narrowed the astatides' gaps by up to 0.9 eV.", "No moments survive from a start with parallel spins.", "The band gap is indirect, from Γ to the zone-boundary point k = (0.5, 0, 0.5). The least direct gap lies at the zone-boundary point k = (0.5, 0, 0.5). Here k is in the reciprocal axes of the conventional cell.", "In VASP's r²SCAN it has no gap with spin–orbit coupling, as the valence and conduction bands overlap by at least 0.16 eV. That doesn't show what the gap in our DFT code's r²SCAN+rVV10 would be with the coupling.", "In r²SCAN+rVV10, a gap as narrow as this crystal's is often half the real one, or less."]}, "run_times": {"relaxation_and_ground_state": ["Our DFT code, r²SCAN+rVV10 single point, 4 runs (5 atoms): from 10 s (100 k-points, light settings) to 35 s (64 k-points, spin-polarised) on 4 vCPUs (Intel Xeon), summing to 83 s.", "Our DFT code, r²SCAN+rVV10 relaxation, 2 runs (5 atoms, 338 k-points): 34 s (6 steps) and 2.5 min (22 steps) on 16 vCPUs (Intel Xeon).", "Our DFT code, r²SCAN+rVV10 single point with band energies, 2 runs (5 atoms, 147 k-points): 16 s (bands at 34 k-points) and 29 s (bands at 95 k-points) on 4 vCPUs (Intel Xeon)."]}}